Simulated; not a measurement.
{"formula": "ScMg2CSb", "space_group": "P4/mmm", "property": "Bader charges", "method": {"name": "r²SCAN, with Bader's analysis of the density", "program": "our DFT code", "known_error": "In our tests on over 100 crystals, our DFT code's and VASP's mean charges of an element differed by 0.01 e in the median, and by about 0.3 e at most, in perchlorates, where our DFT code's match a calculation with all the electrons."}, "notes": ["A Bader charge is not an oxidation state: in a salt it's usually smaller, and in an alloy it also counts how the atoms share the space.", "Our own script averages the atoms' charges, and gives any maximum of the density on a bond between two like atoms of a non-metal or metalloid to those atoms.", "Electrons between the atoms, as in an electride, count as an atom's unless the density has a maximum there.", "The values leave out spin–orbit coupling."], "structure": {"cell": {"a": 4.393, "c": 4.589}, "sites": [["Sc", "1a", 0, 0, 0], ["Mg", "2e", 0, 0.5, 0.5], ["C", "1b", 0, 0, 0.5], ["Sb", "1c", 0.5, 0.5, 0]], "relaxed_in": "r²SCAN", "starting_structure": "a calculated one from the Alexandria database"}, "values": {"mean_charges_e": {"Sc": 1.65, "Mg": 1.63, "C": -2.77, "Sb": -2.13}, "mean_basin_volumes_Å3": {"Sc": 11.2, "Mg": 6.0, "C": 22.8, "Sb": 42.6}}, "ground_state": {"method": "r²SCAN", "program": "our DFT code", "energy_above_hull_meV_per_atom": 0, "magnetic_order": "none"}, "run_times": {"this_property": ["Our DFT code, r²SCAN single point with Bader charges (5 atoms, 972 k-points): 10 s on 4 vCPUs (AMD EPYC)."]}}